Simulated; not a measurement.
{"formula": "Li2Sr3Tl", "space_group": "P-3m1", "property": "electric field gradients and quadrupole couplings", "method": {"name": "r²SCAN", "program": "dft", "known_error": "In our tests on 74 crystals, 83 quadrupole couplings of various elements lay typically 10% from the measured ones, and within 25% four times in five, though small ones can be far off."}, "notes": ["The gradients are for atoms at rest. Vzz is the tensor's principal value of largest size. A coupling is the size of eQVzz/h, for the isotope's tabulated quadrupole moment Q (Stone, IAEA, INDC(NDS)-0833, 2021). A site's number counts its element's sites in the structure's order.", "Spin–orbit coupling is left out, which can move the gradients at and beside Tl. In our tests it moved some heavy elements' by next to nothing, and Bi's in Bi₂Se₃ by over half.", "We haven't compared a gradient at Tl with measurement, so the known error doesn't cover it."], "caution": "Some of these results are doubtful; see the notes after them.", "structure": {"cell": {"a": 5.848, "c": 14.401}, "sites": [["Li", "1a", 0, 0, 0], ["Li", "1b", 0, 0, 0.5], ["Li", "2d", "1/3", "2/3", 0.1703], ["Sr", "2c", 0, 0, 0.2598], ["Sr", "2d", "1/3", "2/3", 0.4184], ["Sr", "2d", "1/3", "2/3", 0.9077], ["Tl", "2d", "1/3", "2/3", 0.6646]], "relaxed_in": "r²SCAN", "starting_structure": "a calculated one from the Alexandria database"}, "values": {"sites": {"Li1": {"Vzz_1e21_V_per_m2": -0.03}, "Li2": {"Vzz_1e21_V_per_m2": 0.02}, "Li3": {"Vzz_1e21_V_per_m2": -0.02}, "Sr1": {"Vzz_1e21_V_per_m2": 2.46, "asymmetry": 0.0, "isotope": "87Sr", "quadrupole_coupling_size_MHz": 18.1, "highest_NQR_line_MHz": 3.02}, "Sr2": {"Vzz_1e21_V_per_m2": 0.71, "asymmetry": 0.0, "isotope": "87Sr", "quadrupole_coupling_size_MHz": 5.25, "highest_NQR_line_MHz": 0.875}, "Sr3": {"Vzz_1e21_V_per_m2": -2.47, "asymmetry": 0.0, "isotope": "87Sr", "quadrupole_coupling_size_MHz": 18.2, "highest_NQR_line_MHz": 3.04}, "Tl": {"Vzz_1e21_V_per_m2": 5.25, "asymmetry": 0.0}}}, "ground_state": {"method": "r²SCAN", "program": "dft", "energy_above_hull_meV_per_atom": 21, "magnetic_order": "none"}, "notes_on_the_results": {"notes": ["At Sr1, Sr2, Sr3 and Tl, a coarser mesh of k-points may change the gradient by up to a quarter, or by 0.04 × 10²¹ V/m² where it is small.", "At Li1 the asymmetry comes out as 0.00, with Vzz along c (towards a neighbouring Sr), and 7Li's coupling and highest NQR line as 0.026 and 0.013 MHz. Only Vzz is given as a value, and it shows only that the gradient is near zero, since in a metal so small a one may be mostly the k-mesh's noise.", "At Li2 the asymmetry comes out as 0.00, with Vzz along c (towards a neighbouring Sr), and 7Li's coupling and highest NQR line as 0.022 and 0.011 MHz. Only Vzz is given as a value, and it shows only that the gradient is near zero, since in a metal so small a one may be mostly the k-mesh's noise.", "At Li3 the asymmetry comes out as 0.00, with Vzz along c (towards a neighbouring Sr), and 7Li's coupling and highest NQR line as 0.018 and 0.009 MHz. Only Vzz is given as a value, and it shows only that the gradient is near zero, since in a metal so small a one may be mostly the k-mesh's noise."]}, "run_times": {"this_property": ["r²SCAN single point with electric field gradients (12 atoms, 605 k-points): 16 s on 16 vCPUs (Intel Xeon).", "r²SCAN single point with electric field gradients (12 atoms, 243 k-points): 31 s on 4 vCPUs (Intel Xeon).", "Together these used 6.3 vCPU-minutes."]}}